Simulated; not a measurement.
{"property": "adsorption energy", "adsorbate": "Al(iPr)3", "adsorbate_name": "triisopropylaluminium", "adsorbate_formula": "C9H21Al", "surface": "α-cristobalite SiO₂(101) with 4.9 single silanols per nm²", "series": ["Adsorption of compounds of Al on α-cristobalite SiO₂(101) with 4.9 single silanols per nm², changing the ligands", "Adsorption of Al(iPr)3 on the metals, nitrides and oxides that meet in selective deposition, changing the surface"], "definition": "The energy of the slab with one adsorbate, less those of the relaxed clean slab and the free adsorbate, so that a negative one means binding. It has no zero-point, thermal or spin–orbit term.", "method": "Plane-wave PAW DFT, with a dipole correction and Gaussian smearing of 0.01 eV, extrapolated to none. r²SCAN+rVV10 relaxed the slabs at a cutoff of 570 eV with the Γ point. rev-vdW-DF2, RPBE-D3, HSE06-D3 and ωB97M-V are self-consistent single points on those structures, at 510 eV (570 for ωB97M-V). D3 is the dftd3 library's, with zero damping for RPBE and Becke–Johnson damping for HSE06. The free adsorbate is in a box, at Γ, relaxed from a conformer that the learned potential OrbMol chose. The DFT code's cutoffs are the middle of a smooth edge, and its single points have its search for lower electronic states. The slab's runs have no spin, and that with the adsorbate was tested for a magnetic state.", "slab": "The slab was cut from the bulk crystal, with two sheets of tetrahedra. Its lowest layers are held at the bulk's places, and their cut bonds are capped with H. Its top was annealed with the learned potential PET-MAD-S 1.6, and r²SCAN+rVV10 then chose among several forms. Its cell has 64 O, 32 Si and 16 H, and one adsorbate on one side, which is 0.61 per nm².", "search": "The learned potential PET-MAD with D3 and another learned potential proposed poses from 240 starts and 48 further moves. DFT took a few steps in 10 trials, and went on to relax 3. The search was for the whole molecule, and didn't look for its reactions, whose products may lie much lower. Starts were put in contact, so a barrier may lie between the gas and a structure here.", "known_errors": "Against 14 measured energies of small molecules on hydroxylated silica, r²SCAN+rVV10 failed our check. It missed them by 0.51 eV on average (95% of their mean), mostly binding too strongly, and changes between like cases by 0.30 eV (326%). The other methods' errors in the energies were 83% in rev-vdW-DF2, 78% in RPBE-D3, 101% in HSE06-D3 and 93% in ωB97M-V. All but one of those cases set a powder against the best site of a small patch of glass, which has deep hollows and strained Si. They leave out additions across a Si–O bond, by a rule made after the first results. On quartz, the one crystal, r²SCAN+rVV10's error was 5%. None of those adsorbates had Al. In 76 adsorptions of molecules on silicon and, less often, its oxide and nitride, mostly weak ones, the mean differences from our values corrected to CCSD(T) were 8% (0.05 eV) for r²SCAN+rVV10, 10% for rev-vdW-DF2, 12% for ωB97M-V, 15% for RPBE-D3 and 17% for HSE06-D3. In 70 random cases, two searches that were at least as thorough as this one differed by over 0.05 eV in five (by up to 1.2 eV, or about 50%), and in a sixth only one of them found a minimum with the molecule whole. So a lower structure is missed in a few per cent or more. In 25 cases, 1.3 to 2 times the area moved the energy by 0.02 eV on average (1%), and 0.19 at most. In 27 cases on nine crystalline faces, a slab half as thick again moved it by 0.01 eV on average (1%) and 0.08 at most, but on rutile TiO₂(110) the thickness moved it by up to 0.3 eV (12%).", "adsorption_energy_eV": {"r²SCAN+rVV10": -1.45, "rev-vdW-DF2": -1.23, "RPBE-D3": -1.16, "HSE06-D3": -1.47, "ωB97M-V": -1.47}, "agreement": "The 5 functionals agree on the sign. They span 0.31 eV, or 21% of r²SCAN+rVV10's value.", "log10_of_the_desorption_rate_per_s": {"about": "Only an estimate, which takes the binding energy for the barrier. Its prefactor of 1e16 per second is assumed, and could be off by two or three powers of ten. Each 0.1 eV of error in the energy is about another, and r²SCAN+rVV10 mostly binds too strongly, so the true rate is probably higher, and may lie outside the range. A reaction may come first.", "150 °C": {"r²SCAN+rVV10": -1, "range_over_the_functionals": [-2, 2]}, "300 °C": {"r²SCAN+rVV10": 3, "range_over_the_functionals": [3, 6]}}, "in_r²SCAN+rVV10": {"geometry": {"about": "A bond here is a distance within 0.4 Å of the sum of two covalent radii, or 0.3 Å with H.", "binding": "Its Al is bonded to 1 O of the surface.", "bonds_to_the_surface": {"adsorbate Al (which had bonds to 3 C) to surface O (which had bonds to 1 H and 1 Si)": {"ang": [2.0], "bond_index_ICOBI": [0.35]}}, "height_of_its_lowest_C_over_the_outermost_O_ang": 1.17, "its_most_changed_bonds_free_and_adsorbed_ang": {"Al–C": [[1.974, 2.005], [1.973, 1.993], [1.975, 1.988]]}, "angles_free_and_adsorbed_deg": {"at its bonded Al": [[119.4, 120.2, 120.4], [114.4, 116.0, 119.9]]}, "largest_move_in_the_slab_but_for_H_ang": {"O": 0.35}, "shortest_distance_to_its_periodic_images_ang": 6.0}, "parts_of_the_energy_eV": {"straining_the_slab": 0.2, "straining_the_adsorbate": 0.21, "between_its_periodic_images_without_the_slab": 0.0, "joining_the_two_in_those_shapes": -1.86}, "rVV10's_term_within_the_whole_eV": -0.52, "bader_charges_e": {"net_on_the_adsorbate's_atoms": 0.04, "at_its_closest_bonds_before_and_after": {"adsorbate Al (which had bonds to 3 C)": [2.31, 2.38], "surface O (which had bonds to 1 H and 1 Si)": [-1.45, -1.52]}}, "dipole_of_the_free_adsorbate_debye": 0.15, "shift_of_the_vacuum_level_on_adsorption_eV": 0.28, "structure": {"about": "In Å, from the slab's nearest atom, with z along the outward normal.", "cell_ang": [[12.857, 0.0, 0.0], [-2.052, 12.692, 0.0], [0.0, 0.0, 32.0]], "adsorbate": ["Al 3.37 -2.18 1.26", "C 2.58 0.61 0.62", "C 2.00 -0.73 1.11", "C 1.25 -0.52 2.43", "H 1.83 1.41 0.59", "H 3.37 0.95 1.30", "H 3.02 0.53 -0.38", "H 1.28 -1.11 0.36", "H 1.94 -0.21 3.23", "H 0.49 0.27 2.37", "H 0.76 -1.43 2.78", "C 1.45 -4.36 1.73", "C 2.77 -3.78 2.27", "C 3.83 -4.88 2.40", "H 0.66 -3.61 1.72", "H 1.09 -5.20 2.34", "H 1.57 -4.76 0.71", "H 2.55 -3.43 3.29", "H 3.44 -5.77 2.92", "H 4.71 -4.53 2.94", "H 4.18 -5.22 1.42", "C 5.60 -1.24 2.86", "C 5.26 -1.57 1.40", "C 6.31 -2.53 0.82", "H 6.62 -0.84 2.96", "H 5.55 -2.12 3.50", "H 4.92 -0.49 3.28", "H 5.33 -0.64 0.82", "H 6.30 -3.50 1.32", "H 7.33 -2.13 0.92", "H 6.14 -2.72 -0.25"], "nearest_atoms_of_the_slab": ["H 0.00 0.00 0.00", "O 3.29 -2.94 -0.58", "H -0.10 -3.61 -0.14", "H 4.31 -6.20 -0.55", "H 3.25 -3.91 -0.63", "O 3.46 -6.09 -0.99", "O -0.69 0.49 -0.47", "O 0.90 2.12 -1.90", "O 4.65 -1.14 -1.94", "O 5.75 -4.46 -2.36", "O 2.05 -1.33 -2.32", "O -0.34 -3.08 -0.90", "O 3.43 2.26 -2.62", "O 7.17 -0.94 -2.62", "Si 3.40 -2.14 -2.04", "O 8.34 -4.32 -1.90", "O 6.71 -6.03 -0.56", "Si 7.07 -5.32 -1.97", "O 8.94 0.09 -0.90", "Si -0.35 1.10 -1.93", "O 0.37 -5.13 -2.43", "Si 4.98 2.62 -2.36", "O 5.79 1.23 -2.45", "O 5.19 3.32 -0.90", "Si 1.96 2.88 -2.85", "Si 5.70 -0.32 -2.86", "H 9.81 0.00 -0.50", "H 7.06 -6.92 -0.40"]}}, "orbital_levels_from_the_vacuum_eV": {"about": "A thin slab's edges differ from a thick crystal's, and may be those of either face. An empty level within 1.2 eV of the vacuum is left out.", "r²SCAN+rVV10": {"clean_slab_over_the_whole_zone": {"highest_filled": -8.31, "lowest_empty": -1.59}, "free_adsorbate": {"highest_filled": -5.56}, "with_the_adsorbate_on_the_mesh": {"highest_filled": -5.29, "lowest_empty": -1.79, "shares_of_those_on_the_adsorbate": [0.98, 0.08]}}, "HSE06": {"clean_slab_over_the_whole_zone": {"highest_filled": -9.17, "lowest_empty": -1.4}, "free_adsorbate": {"highest_filled": -6.16}, "with_the_adsorbate_on_the_mesh": {"highest_filled": -5.87, "lowest_empty": -1.55, "shares_of_those_on_the_adsorbate": [0.98, 0.12]}}}, "runs_below": "They are those on the slab with its adsorbate, and any that ran out of memory. The references' had like inputs, and are left out with their warnings. The first steps were stopped after six on purpose, which the DFT code can call a failure.", "run_times": ["run in the DFT code that needed more memory, 3 runs: 36 to 140 s each on 8 vCPUs (AMD EPYC).", "relaxations with a learned potential, and not DFT (143 atoms): 70 s on one shared H100.", "search for poses with the learned potential PET-MAD-S 1.6.0 and D3 (143 atoms): 1,792 s on 16 vCPUs (AMD EPYC).", "r²SCAN+rVV10 first steps from several poses in the DFT code, 3 runs (143 atoms): 248 to 515 s each on 8 vCPUs (AMD EPYC).", "r²SCAN+rVV10 relaxation, 3 runs (143 atoms): 47 to 341 s each on 8 vCPUs (AMD EPYC).", "r²SCAN+rVV10 single point, 2 runs (143 atoms): 102 to 144 s each on 16 vCPUs (AMD EPYC).", "rev-vdW-DF2 and RPBE single points (143 atoms): 119 s on 8 vCPUs (Intel Xeon).", "HSE06 single point (143 atoms): 16 s on one H200.", "ωB97M-V single point (143 atoms): 23 s on one H200."]}